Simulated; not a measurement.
{"formula": "RbPrBeF6", "space_group": "P2_1/m", "property": "band gap", "method": {"name": "HSE06, without phonons or spin–orbit coupling", "program": "our DFT code"}, "notes": ["Real 4f levels can lie within the gap, and absorb light below it.", "Coordinates of k are in the reciprocal axes of the conventional cell.", "The remaining notes are on the crystal's structure and ground state.", "Pr is calculated as trivalent, with its 4f electrons held in the core, so their moment and levels are left out. Its PAW file is pslibrary's, regenerated with an added f projector that was set by agreement with VASP.", "Pr's filled 4f level can really lie above the anions' bands, and narrow the gap greatly. Pr₂O₃'s measured optical gap is 3.9 eV (quoted by Boust et al., arXiv:2110.00400), while in our test HSE06 gave 5.3 with Pr's 4f shell frozen."], "structure": {"cell": {"a": 6.492, "b": 6.105, "c": 7.376, "beta": 112.98}, "sites": [["Rb", "2e", 0.081, 0.25, 0.2194], ["Pr", "2e", 0.3868, 0.25, 0.8165], ["Be", "2e", 0.7651, 0.25, 0.5307], ["F", "2e", 0.5567, 0.25, 0.581], ["F", "2e", 0.9801, 0.25, 0.7237], ["F", "4f", 0.2329, 0.5453, 0.5933], ["F", "4f", 0.3121, 0.5023, 0.0309]], "relaxed_in": "r²SCAN", "starting_structure": "a guess, made by putting other elements into another crystal's structure, and relaxing or resizing it with learned potentials"}, "values": {"band_gap_eV": 9.53, "gap_type": "indirect", "valence_top_at": "zone-boundary point k = (0.5, 0, −0.5)", "conduction_bottom_at": "Γ", "least_direct_gap_eV": 9.62, "least_direct_gap_at": "Γ"}, "ground_state": {"method": "r²SCAN", "program": "our DFT code", "energy_above_hull_meV_per_atom": 2, "band_gap_eV": 8.12, "magnetic_order_without_4f_moments": "none"}, "notes_on_the_results": {"on_the_method": {"known_error": "In our tests on 19 halides to which it gave over 6 eV, HSE06 was 2 eV narrower than the measured gap on average."}}, "run_times": {"this_property": ["Our DFT code, HSE06 single point with band energies (18 atoms, 3×3×3 k-mesh, bands at 8 k-points): 91 s on 16 vCPUs (Intel Xeon)."]}}